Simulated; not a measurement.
{"material": "P6₃/mmc Ti₃Al(0001) on I4/mcm Ta₅Si₃(101)", "family": "joints between two conductors", "design": {"substrate": "Ta5Si3", "film": "Ti3Al", "fit": 1}, "method": "One abrupt interface between two stoichiometric slabs in vacuum, at 0 K, with the film strained to the substrate. Indices are on the axes of each space group's standard setting. Each crystal was relaxed beforehand in r²SCAN+rVV10 in VASP. The learned potential PET-MAD ranked its faces and endings, and with D3 chose the arrangement, and but for magnetic metals and some other magnets set the film's thinning and inner displacements and each slab's far face, which DFT holds as they are. r²SCAN+rVV10 in our DFT code (PAW, 480 eV, dipole correction) relaxed up to 6 Å on each side of the interface, and the same atoms of each slab alone, for up to three pairs of endings. The values are those of the pair with the highest work of separation less the cost of its two cuts, which is the potential's less what the bare slabs gain in DFT.", "check_against_measurements": {"summary": "The works were compared with published values for 30 pairs. The 6 pairs of solid elements, whose values rest on estimated surface energies, were 0.27 J/m² off (root mean square), but the 24 of a metal on a carbide, nitride or boride, mostly measured as liquid drops and then raised by 28% (the median by which the solid metals' calculated surface energies exceed their liquids' measured surface tensions), were 1.3 J/m² too high on average, and their differences hardly beat predicting none (1.15 against 1.26 J/m²). The work functions of 41 faces, nearly all of elements, were 0.31 eV off, and 0.11 eV too low on average. Works between other compounds, and the distance, are unchecked. About a fifth of the library was added after this comparison: most of its magnets, ordered alloys and semimetals, every crystal of over 24 atoms, and those with Pr, Nd or a noble gas.", "properties": {"work of separation": {"bar": "missed, with an error in a change of 1.18 J/m², against a bar of 0.45 and 1.44 for predicting no change", "least_change_taken_as_resolved": "1.45 J/m²"}, "contact potential": {"bar": "missed, with an error in a change of 0.41 eV, against a bar of 0.30 and 0.82 for predicting no change", "least_change_taken_as_resolved": "0.45 eV"}}}, "warnings": ["Nothing tests how far the two crystals would react in time, or whether this interface could be grown. Other faces, endings or oxygen contents can give very different values."], "substrate": {"formula": "Ta5Si3", "space_group": "I4/mcm", "lattice_lengths_A": [9.935, 9.935, 5.081], "face": "(101)", "cells_in_the_ending": 1, "outer_planes_before_relaxing": "Ta, TaSi at 0.5 Å, Ta₂Si at 0.8 Å, Si at 1.2 Å", "on_the_relaxed_bare_face": "each element's outermost atom lies at a depth of 0.0 Å for Ta and 0.3 Å for Si", "bare_work_function_eV": 4.23}, "film": {"formula": "Ti3Al", "space_group": "P6_3/mmc", "lattice_lengths_A": [5.74, 5.74, 4.624], "face": "(0001)", "cells_in_the_ending": 1, "outer_planes_before_relaxing": "Ti₃Al, Ti₃Al at 2.3 Å", "on_the_relaxed_bare_face": "each element's outermost atom lies at a depth of 0.0 Å for Al and 0.1 Å for Ti", "note": "The lattice lengths are the unstrained crystal's, and the bare levels the strained film's.", "bare_work_function_eV": 4.39}, "fit": "4 cells of Ti₃Al(0001) on 2 of Ta₅Si₃(101), with [1-100] along [010], in 110.9 Å² and 176 atoms; the film is strained by −0.1% and −2.8% in the plane and +0.8% along its normal", "values": {"work_of_separation_J_per_m2": 4.35, "shortest_distance_across_A": 2.61, "contact_potential_eV": 0.16}, "standard_errors": {}, "definitions": {"work_of_separation_J_per_m2": "The energy to part the interface into two relaxed slabs, with the film still strained.", "shortest_distance_across_A": "The shortest distance between an atom of the substrate and one of the film.", "contact_potential_eV": "The film's work function less the substrate's, on the bare faces that join."}, "search": ["the learned potential PET-MAD, with D3's dispersion, relaxed 48 placings of 3 pairs of endings, and has a work of separation of 4.75 J/m² for this one", "Ta₅Si₃ ends, before relaxing and in one cell of its face, in Ta, TaSi at 0.5 Å, Ta₂Si at 0.8 Å, Si at 1.2 Å", "Ti₃Al ends, before relaxing and in one cell of its face, in Ti₃Al, Ti₃Al at 2.3 Å"], "other_endings": ["in the same DFT with Ta₅Si₃ ending in TaSi, Ta₂Si at 0.4 Å, Si at 0.8 Å, Ta at 1.2 Å, which ranks 0.26 J/m² behind: contact potential +0.18 eV and work of separation 4.28 J/m², with a bare work function of 4.21 eV for Ta₅Si₃ and Ti–Si nearest across (its joined cell's furthest atom, of Ti, moved 0.66 Å)", "in the same DFT with Ta₅Si₃ ending in Ta, Ta at 0.7 Å, TaSi at 1.2 Å, Ta₂Si at 1.5 Å, which ranks 0.30 J/m² behind: contact potential +0.47 eV and work of separation 4.25 J/m², with a bare work function of 3.92 eV for Ta₅Si₃ and Ti–Ta nearest across (its joined cell's furthest atom, of Ti, moved 0.83 Å)"], "bonding": "shortest distance across 2.61 Å (Ti–Si, the film's atom first); contacts within 1.17 times their covalent radii and 0.7 Å of both atoms' shortest: Ti–Si 12.6 per nm² at 2.61–2.96 Å, Al–Si 1.8 per nm² at 2.62 Å, Ti–Ta 18.0 per nm² at 2.68–3.44 Å, Al–Ta 5.4 per nm² at 2.71–3.03 Å", "structure": {"cell_A": [[-6.606, 7.42, 0.0], [-8.334, -7.42, 0.0], [0.0, 0.0, 38.4]], "symbols": "Ta Si Ta Ta Si Ta Si Ta Ta Si Ta Ta Si Ta Si Ta Ta Si Ta Ta Si Ta Si Ta Ta Si Ta Ta Si Ta Si Ta Ta Si Ta Ta Si Ta Si Ta Ta Si Ta Ta Si Ta Si Ta Ta Si Ta Ta Si Ta Si Ta Ta Si Ta Ta Si Ta Si Ta Ta Si Ta Ta Si Ta Si Ta Ta Si Ta Ta Si Ta Si Ta Ta Si Ta Ta Si Ta Si Ta Ta Si Ta Ta Si Ta Si Ta Ti Ti Ti Al Ti Ti Ti Al Ti Ti Ti Al Ti Ti Ti Al Ti Ti Ti Al Ti Ti Ti Al Ti Ti Ti Al Ti Ti Ti Al Ti Ti Ti Al Ti Ti Ti Al Ti Ti Ti Al Ti Ti Ti Al Ti Ti Ti Al Ti Ti Ti Al Ti Ti Ti Al Ti Ti Ti Al Ti Ti Ti Al Ti Ti Ti Al Ti Ti Ti Al Ti Ti Ti Al", "substrate_atoms": 96, "positions_from_the_learned_potential_A": [[-8.75, -3.99, 7.54], [-4.36, 0.55, 7.76], [-9.68, -1.09, 8.01], [-6.95, 0.72, 7.82], [-11.17, -3.26, 7.8], [-5.19, 3.02, 8.29], [-6.35, 5.42, 8.1], [-2.24, 1.71, 8.78], [-12.43, -1.54, 9.34], [-8.2, -5.15, 9.89], [-9.55, -2.9, 10.07], [-7.74, -0.29, 10.12], [-3.57, 3.44, 10.24], [-4.97, 1.17, 10.42], [-10.36, -0.42, 10.62], [-5.96, 4.24, 10.98], [-2.06, 1.86, 11.71], [-13.47, -0.89, 12.05], [-11.39, -2.49, 12.33], [-8.61, -1.02, 12.46], [-4.45, 2.69, 12.46], [-6.83, 1.57, 12.6], [-9.05, -3.6, 12.84], [-3.92, 0.23, 13.25], [-5.84, 4.38, 13.93], [-1.58, 0.8, 14.34], [-2.93, 3.04, 14.59], [-9.5, -1.79, 14.74], [-5.29, 1.91, 14.71], [-14.16, -0.32, 14.81], [-12.09, -1.91, 15.12], [-8.55, -4.69, 15.48], [-3.79, 0.34, 16.25], [-6.92, 4.98, 16.59], [-4.82, 3.41, 16.8], [-10.39, -2.53, 17.05], [-6.17, 1.16, 16.92], [-1.03, 0.06, 17.0], [-2.42, 2.34, 17.22], [-13.19, -1.31, 17.72], [-8.42, -4.59, 18.46], [-11.07, -0.91, 19.14], [-4.74, 1.54, 19.03], [-11.24, -3.53, 19.33], [-7.05, 0.35, 19.3], [-8.52, -1.79, 19.26], [-5.47, 4.1, 19.44], [-2.01, 1.03, 19.46], [-7.88, 3.43, 7.54], [-11.83, 0.55, 7.76], [-2.21, -1.09, 8.01], [-7.81, -6.7, 7.82], [-3.7, -3.26, 7.8], [-6.05, -4.4, 8.29], [-7.21, -2.0, 8.1], [-9.71, 1.71, 8.78], [-4.96, -1.54, 9.34], [-7.34, 2.27, 9.89], [-8.69, 4.52, 10.07], [-6.87, 7.13, 10.12], [-11.04, 3.44, 10.24], [-12.44, 1.17, 10.42], [-2.89, -0.42, 10.62], [-6.82, -3.18, 10.98], [-9.53, 1.86, 11.71], [-6.0, -0.89, 12.05], [-3.92, -2.49, 12.33], [-1.14, -1.02, 12.46], [-5.31, -4.73, 12.46], [-7.69, -5.85, 12.6], [-8.18, 3.82, 12.84], [-11.39, 0.23, 13.25], [-6.7, -3.04, 13.93], [-9.05, 0.8, 14.34], [-10.4, 3.04, 14.59], [-2.04, -1.79, 14.73], [-12.77, 1.91, 14.72], [-6.68, -0.32, 14.8], [-4.63, -1.91, 15.13], [-7.68, 2.73, 15.46], [-11.25, 0.34, 16.28], [-7.78, -2.45, 16.6], [-5.69, -4.01, 16.8], [-2.92, -2.52, 17.04], [-7.04, -6.26, 16.94], [-8.48, 0.05, 16.98], [-9.86, 2.36, 17.18], [-5.71, -1.3, 17.72], [-7.53, 2.84, 18.42], [-3.62, -0.92, 19.2], [-12.21, 1.51, 19.05], [-10.35, 3.9, 19.33], [-14.51, 0.34, 19.27], [-7.66, 5.61, 19.23], [-6.35, -3.34, 19.43], [-9.47, 1.05, 19.4], [-9.03, 2.5, 30.76], [-8.46, -0.13, 30.75], [-11.01, 0.73, 30.76], [-6.3, 1.64, 30.86], [-6.78, 0.09, 28.51], [-7.36, 2.82, 28.51], [-4.7, 1.93, 28.51], [-9.48, 1.02, 28.46], [-9.01, 2.56, 26.16], [-8.43, -0.16, 26.16], [-11.07, 0.72, 26.16], [-6.3, 1.64, 26.16], [-6.71, 0.06, 23.76], [-7.32, 2.77, 23.79], [-4.71, 1.95, 23.88], [-9.48, 1.01, 23.88], [-9.0, 2.61, 21.56], [-8.37, -0.23, 21.64], [-11.11, 0.73, 21.57], [-6.3, 1.64, 21.43], [-13.19, -1.21, 30.76], [-4.29, 3.58, 30.75], [-6.84, 4.44, 30.76], [-10.47, -2.07, 30.86], [-10.94, -3.62, 28.51], [-11.52, -0.89, 28.51], [-8.87, -1.78, 28.51], [-5.32, 4.73, 28.46], [-13.17, -1.15, 26.16], [-4.26, 3.55, 26.16], [-6.9, 4.43, 26.16], [-10.47, -2.07, 26.16], [-10.89, -3.64, 23.91], [-11.54, -0.9, 23.79], [-8.93, -1.79, 23.89], [-5.31, 4.74, 23.82], [-13.16, -1.23, 20.89], [-4.2, 3.45, 21.64], [-6.92, 4.42, 21.59], [-10.48, -2.04, 21.54], [-7.81, -3.07, 30.76], [-7.24, -5.69, 30.75], [-9.79, -4.83, 30.76], [-5.08, -3.93, 30.86], [-12.16, 1.94, 28.51], [-6.14, -2.74, 28.51], [-10.09, 3.79, 28.51], [-8.26, -4.55, 28.46], [-7.79, -3.0, 26.16], [-7.21, -5.73, 26.16], [-9.85, -4.84, 26.16], [-5.08, -3.93, 26.16], [-12.17, 1.98, 23.85], [-6.13, -2.7, 23.82], [-10.07, 3.76, 23.89], [-8.23, -4.57, 23.86], [-7.81, -2.96, 21.63], [-7.25, -5.71, 21.41], [-9.83, -4.75, 21.59], [-5.09, -3.93, 21.62], [-3.64, 0.64, 30.76], [-3.07, -1.98, 30.75], [-5.62, -1.12, 30.76], [-0.92, -0.22, 30.86], [-8.0, 5.65, 28.51], [-1.97, 0.97, 28.51], [-14.26, 0.08, 28.51], [-4.1, -0.84, 28.46], [-3.62, 0.71, 26.16], [-3.04, -2.02, 26.16], [-5.68, -1.13, 26.16], [-0.91, -0.22, 26.16], [-8.02, 5.65, 23.9], [-1.95, 0.94, 23.85], [-14.22, 0.06, 23.78], [-4.1, -0.85, 23.83], [-3.67, 0.71, 21.59], [-2.98, -1.97, 21.57], [-5.68, -1.21, 20.89], [-0.83, -0.27, 21.6]], "relaxed_positions_A": [[-8.75, -3.99, 7.54], [-4.36, 0.55, 7.76], [-9.68, -1.09, 8.01], [-6.95, 0.72, 7.82], [-11.17, -3.26, 7.8], [-5.19, 3.02, 8.29], [-6.35, 5.42, 8.1], [-2.24, 1.71, 8.78], [-12.43, -1.54, 9.34], [-8.2, -5.15, 9.89], [-9.55, -2.9, 10.07], [-7.74, -0.29, 10.12], [-3.57, 3.44, 10.24], [-4.97, 1.17, 10.42], [-10.36, -0.42, 10.62], [-5.96, 4.24, 10.98], [-2.06, 1.86, 11.71], [-13.47, -0.89, 12.05], [-11.39, -2.49, 12.33], [-8.61, -1.02, 12.46], [-4.45, 2.69, 12.46], [-6.83, 1.57, 12.6], [-9.05, -3.6, 12.84], [-3.92, 0.23, 13.25], [-5.84, 4.38, 13.93], [-1.58, 0.8, 14.34], [-2.93, 3.04, 14.59], [-9.5, -1.8, 14.75], [-5.29, 1.9, 14.73], [-14.16, -0.32, 14.83], [-12.1, -1.91, 15.13], [-8.54, -4.68, 15.49], [-3.79, 0.34, 16.27], [-6.9, 4.98, 16.59], [-4.8, 3.41, 16.83], [-10.39, -2.52, 17.08], [-6.17, 1.16, 16.95], [-1.01, 0.06, 17.03], [-2.4, 2.34, 17.23], [-13.17, -1.3, 17.71], [-8.42, -4.59, 18.48], [-11.09, -0.93, 19.19], [-4.75, 1.56, 19.06], [-11.23, -3.56, 19.38], [-7.04, 0.34, 19.33], [-8.52, -1.8, 19.29], [-5.47, 4.11, 19.44], [-1.99, 1.0, 19.47], [-7.88, 3.43, 7.54], [-11.83, 0.55, 7.76], [-2.21, -1.09, 8.01], [-7.81, -6.7, 7.82], [-3.7, -3.26, 7.8], [-6.05, -4.4, 8.29], [-7.21, -2.0, 8.1], [-9.71, 1.71, 8.78], [-4.96, -1.54, 9.34], [-7.34, 2.27, 9.89], [-8.69, 4.52, 10.07], [-6.87, 7.13, 10.12], [-11.04, 3.44, 10.24], [-12.44, 1.17, 10.42], [-2.89, -0.42, 10.62], [-6.82, -3.18, 10.98], [-9.53, 1.86, 11.71], [-6.0, -0.89, 12.05], [-3.92, -2.49, 12.33], [-1.14, -1.02, 12.46], [-5.31, -4.73, 12.46], [-7.69, -5.85, 12.6], [-8.18, 3.82, 12.84], [-11.39, 0.23, 13.25], [-6.7, -3.04, 13.93], [-9.05, 0.8, 14.34], [-10.4, 3.04, 14.59], [-2.03, -1.8, 14.74], [-12.76, 1.91, 14.73], [-6.68, -0.32, 14.81], [-4.63, -1.92, 15.13], [-7.68, 2.74, 15.47], [-11.26, 0.35, 16.26], [-7.76, -2.45, 16.6], [-5.66, -4.02, 16.84], [-2.91, -2.52, 17.08], [-7.04, -6.25, 16.96], [-8.48, 0.05, 17.02], [-9.85, 2.34, 17.22], [-5.71, -1.31, 17.72], [-7.53, 2.84, 18.43], [-3.65, -0.93, 19.22], [-12.18, 1.51, 19.07], [-10.34, 3.87, 19.37], [-14.48, 0.34, 19.31], [-7.66, 5.63, 19.26], [-6.34, -3.35, 19.46], [-9.46, 1.03, 19.46], [-9.01, 2.49, 30.82], [-8.45, -0.13, 30.82], [-11.0, 0.73, 30.82], [-6.29, 1.63, 30.93], [-6.76, 0.08, 28.58], [-7.34, 2.82, 28.57], [-4.69, 1.93, 28.58], [-9.47, 1.01, 28.52], [-8.99, 2.56, 26.22], [-8.42, -0.17, 26.22], [-11.05, 0.72, 26.22], [-6.29, 1.63, 26.22], [-6.69, 0.06, 23.83], [-7.32, 2.75, 23.83], [-4.69, 1.95, 23.94], [-9.48, 1.0, 23.94], [-9.02, 2.59, 21.64], [-8.37, -0.24, 21.69], [-11.13, 0.74, 21.63], [-6.28, 1.62, 21.49], [-13.18, -1.22, 30.82], [-4.28, 3.58, 30.82], [-6.83, 4.44, 30.82], [-10.46, -2.08, 30.93], [-10.93, -3.63, 28.58], [-11.51, -0.89, 28.57], [-8.86, -1.78, 28.58], [-5.3, 4.72, 28.52], [-13.16, -1.15, 26.22], [-4.25, 3.54, 26.22], [-6.89, 4.43, 26.22], [-10.45, -2.08, 26.22], [-10.89, -3.65, 23.97], [-11.54, -0.93, 23.87], [-8.91, -1.79, 23.96], [-5.3, 4.73, 23.88], [-13.16, -1.24, 20.93], [-4.2, 3.43, 21.68], [-6.92, 4.4, 21.62], [-10.47, -2.05, 21.59], [-7.79, -3.07, 30.82], [-7.23, -5.7, 30.82], [-9.78, -4.84, 30.82], [-5.07, -3.93, 30.93], [-12.15, 1.94, 28.58], [-6.12, -2.75, 28.57], [-10.08, 3.78, 28.58], [-8.25, -4.55, 28.52], [-7.77, -3.01, 26.22], [-7.2, -5.73, 26.22], [-9.83, -4.85, 26.22], [-5.07, -3.93, 26.22], [-12.17, 1.99, 23.92], [-6.11, -2.68, 23.88], [-10.06, 3.76, 23.96], [-8.22, -4.57, 23.92], [-7.81, -2.96, 21.68], [-7.25, -5.69, 21.43], [-9.8, -4.74, 21.63], [-5.08, -3.92, 21.68], [-3.63, 0.64, 30.82], [-3.06, -1.99, 30.82], [-5.61, -1.13, 30.82], [-0.9, -0.22, 30.93], [-7.98, 5.65, 28.58], [-1.96, 0.96, 28.57], [-14.25, 0.07, 28.58], [-4.08, -0.84, 28.52], [-3.61, 0.7, 26.22], [-3.03, -2.02, 26.22], [-5.67, -1.14, 26.22], [-0.9, -0.22, 26.22], [-8.01, 5.65, 23.94], [-1.92, 0.95, 23.91], [-14.2, 0.05, 23.84], [-4.07, -0.84, 23.89], [-3.66, 0.73, 21.61], [-2.97, -1.96, 21.6], [-5.68, -1.22, 20.93], [-0.82, -0.28, 21.65]], "largest_force_eV_per_A": 0.021}, "run_times": ["structure search with the learned potential PET-MAD and D3 (176 atoms): 507 s on 16 vCPUs (AMD EPYC).", "r²SCAN+rVV10 relaxation of a slab in our DFT code, 7 runs (80 to 176 atoms): 72 to 1,403 s each on 16 vCPUs (AMD EPYC, Intel Xeon).", "r²SCAN+rVV10 single point of a slab in our DFT code, 3 runs (176 atoms): 321 to 532 s each on 60 vCPUs (Intel Xeon).", "r²SCAN+rVV10 single point of a slab in our DFT code, 4 runs (80 to 96 atoms): 74 to 319 s each on 16 vCPUs (AMD EPYC, Intel Xeon)."]}